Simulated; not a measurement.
{"formula": "KSi2P3", "space_group": "C2/c", "property": "self-trapping of a carrier as a small polaron", "of": {"carrier": "electron"}, "method": {"name": "r²SCAN supercell at one k-point, searched from several distortions in PBEsol, with the carrier's self-interaction avoided by taking its energy from an orbital of the distorted, neutral cell and its forces from a run with a twentieth of it", "program": "VASP 6.6.1, with our DFT code for the permittivities", "known_error": "In 34 cases in oxides and halides, of which only three were free holes, it agreed with measurement on whether a carrier traps itself."}, "notes": ["Only a few of the crystal's bonds and sites were distorted, so a trap elsewhere isn't ruled out.", "The remaining notes are on the crystal's structure and ground state.", "The gap in r²SCAN is typically 20 to 30% too narrow, by our tests."], "caution": "Some of these results are doubtful; see the notes after them.", "values": {"trapping_energy_eV": 0.0}, "structure": {"cell": {"a": 10.17, "b": 10.169, "c": 21.15, "beta": 96.91}, "sites": [["K", "8f", 0.0791, 0.1877, 0.0678], ["K", "8f", 0.1703, 0.4371, 0.432], ["Si", "4e", 0, 0.0605, 0.25], ["Si", "4e", 0, 0.5643, 0.25], ["Si", "8f", 0.0311, 0.1876, 0.874], ["Si", "8f", 0.2191, 0.4376, 0.6265], ["Si", "8f", 0.2481, 0.1876, 0.75], ["P", "8f", 0.0786, 0.3129, 0.5637], ["P", "8f", 0.1019, 0.4306, 0.185], ["P", "8f", 0.1155, 0.0554, 0.6838], ["P", "8f", 0.1345, 0.1942, 0.3151], ["P", "8f", 0.1487, 0.3197, 0.8162], ["P", "8f", 0.1719, 0.0624, 0.9364]], "relaxed_in": "r²SCAN", "starting_structure": "a measured one from the Crystallography Open Database"}, "ground_state": {"method": "r²SCAN", "program": "our DFT code", "energy_above_hull_meV_per_atom": 0, "magnetic_order": "none"}, "notes_on_the_results": {"notes": ["The supercell has 96 atoms, and its images lie 10.2 Å apart. In that cell, at one mean-value k-point, away from Γ, VASP relaxed four starting distortions with PBEsol, in which none bound the electron, and then the likeliest of them with r²SCAN. In r²SCAN, at that k-point, the undistorted cell's lowest empty orbital is 55% on Si, 39% on P and 6% on K, counting only what lies within spheres about the atoms, which would miss much of it if it is s-like.", "No self-trapped electron was found. From the likeliest starting structure it spread too far to count as localised in both functionals, even when the forces that it exerts on the atoms were artificially increased. So the trapping energy is given as 0. A large polaron, wider than the cell, isn't ruled out.", "A starting distortion around a single atom was calculated for Si, and for no other element. A lower state may have been missed, since the starting structures covered three of the five sites of Si."]}, "run_times": {"this_property": ["Our DFT code, r²SCAN single point (48 atoms, 15 k-points): 9 s on 16 vCPUs (AMD EPYC).", "Our DFT code, r²SCAN DFPT Γ-point phonons, permittivity and Born charges with their ground state (48 atoms, 24 k-points, further k-points of its own for the field's response): 5.1 min on 16 vCPUs (AMD EPYC)."]}}